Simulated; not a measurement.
{"property": "formation energy and charge levels of a defect in a 2D semiconductor or insulator", "host": "monolayer InSe (GaSe type)", "formula": "InSe", "defect": "Cd on a site of In beside O on a site of Se", "symbol": "Cd_In–O_Se", "series": ["Atoms on a site of In, beside O on a site of Se, in monolayer InSe, with what is put in changing", "Monolayers with Cd on the site of a cation beside O on the site of an anion, with the host changing"], "method": "Plane-wave PAW DFT in our DFT code, on a free-standing monolayer that repeats only in its plane, with no symmetry and no vibrations. r²SCAN+rVV10 made 69 rough relaxations in a cell of 36 sites at one k-point, from different sites, remade bonds, random moves and net spins, and from the lowest neutral shapes among 120 relaxations in a learned potential. The search had no starts from the learned potential PET-MAD. In 3,051 other cases its starts gave a neutral form over 0.1 eV (4% of a typical gap) below the other first starts' in 1.0%, and such a form of another defect in 2.4%. That test covered only neutral states. r²SCAN+rVV10 relaxed the lowest few at each charge in the main cell of 144 sites at Γ, and HSE06, which has no dispersion here, relaxed the lowest few of those, and each charge's shape at the next. r²SCAN+rVV10 also tried HSE06's lowest. rev-vdW-DF2 relaxed only r²SCAN+rVV10's lowest, or failing that HSE06's. Each of these three functionals has its own lattice, which is held. Forces were brought under 0.025 eV/Å. The charges from −2 to +2 were tried. The screened hybrid is a single point on HSE06's structure. It is r²SCAN with a share of exact exchange that follows the sheet's calculated screening, from 14% at short range to 100% at long range. Spin–orbit coupling is only in the values that name it, which are single points with any moment along the normal. Each listed charge's lowest state in the main cell was tested by our DFT code's search for lower electronic states. A charged cell is corrected to a lone defect by our own form of the dielectric-slab correction (after Komsa and others, Phys. Rev. X 4, 031044), with r²SCAN+rVV10's static polarisabilities and the far atoms' potentials.", "lab_check_and_known_error": "This kind missed its lab check for levels, sites and ionisation energies, and passed it for the type of doping. The levels were measured by tunnelling in Mo and W dichalcogenides on substrates, while these sheets are free, and are themselves uncertain by 0.1 to 0.35 eV. With spin–orbit shifts added, HSE06's one-electron levels missed 21 measured depths by 0.30 eV on average (14% of the gap, against a mark of 10%), mostly by being shallower, and ordered 87% of clearly different pairs rightly. Its charge transition levels missed 12 by 0.29 eV (15%), the screened hybrid's by 0.27 (14%), and both ordered only 55% rightly. HSE06 had the measured type of doping in 24 of 26 cases, and the site, shape or spin in 10 of 14, some of them measured on thicker crystals, and two hosts' ionisation energies missed by 3% on average. Before doubtful measurements were set aside those were 25 of 29, 10 of 15 and, for three hosts, 6%. No formation energy was checked against a measurement. In r²SCAN+rVV10, and mostly in Mo and W dichalcogenides, a cell about twice as large moved formation energies and levels by 0.02 eV on average (under 1% of the mean energy or gap), though a shallow carrier's can move by 0.2. In that functional VASP repeated 49 formation energies to 0.02 eV on average (0.7% of their mean size), and 99 levels to under 0.01 eV (0.3% of the gap). In 59 cases from across this kind, a search with three times the starts found an HSE06 state that was over 0.1 eV lower (4% of a typical gap) at 10 of 195 charges, by up to 0.85 eV, though at none in a Mo or W dichalcogenide.", "definitions": "A defect counts as named while its guests stay near their sites and no other atom leaves its own by most of a bond. Other defects of the same atoms, such as swaps, weren't searched in full. Charge transition levels are thermodynamic, between the lowest shapes and spins found at each charge, and include the weakly screened energy of charging a sheet in vacuum. Of the band gaps, only the screened hybrid's and G₀W₀'s have that energy too, so a level just beyond another method's edge (a negative depth) can be inside a free sheet's gap. The screened hybrid's depths can be a few tenths of an eV too large, as its gap is mostly wider than G₀W₀'s and lacks spin–orbit coupling. A substrate or a dielectric would narrow the gap, and make donors and acceptors shallower. A carrier spreads over the cell if its mean weight on the outer half of the atoms is over 60% of that on all. A charge that is only such a carrier isn't counted, and a method that doesn't hold a charge has no value for its levels. A defect that is positive at mid-gap acts as a donor, and one that is negative as an acceptor, while a neutral one may still be a deep trap. There two charges are given where a level lies within 0.1 eV, and a neutral defect's spread carrier counts as given up. The screening length is 2π times the in-plane polarisability. One-electron levels are Kohn–Sham eigenvalues above that method's valence band, aligned by the far atoms with no charge correction. They're among the ten bands on either side of the last filled one, less those that spread over the cell. Without spin or spin–orbit coupling each holds two electrons. HSE06's solid reservoirs have r²SCAN+rVV10's cells, which are scaled to its own minimum unless they hold layers, chains or molecules. In a limit that is rich in one of the host's elements, the monolayer sets the other's, and no further compound is considered. A method in which the monolayer is unstable against its elements has no such limits. Heights count from the bent sheet, and nearest atoms are in Å from the defect's middle, with z along the normal. Moments are Hirshfeld's. A small v is a vacancy.", "notes": ["At the charge +2, r²SCAN+rVV10 didn't hold a further hole at the defect.", "At the charge -2, r²SCAN+rVV10 didn't hold a further electron at the defect."], "host_values": {"lattice_constants_Å": {"HSE06": [4.039], "r²SCAN+rVV10": [4.007], "rev-vdW-DF2": [4.049]}, "bonds_in_HSE06_Å": {"In–Se": [2.65], "In–In": [2.8]}, "band_gap_eV": {"HSE06": 2.27, "screened hybrid": 3.18, "r²SCAN+rVV10": 2.07, "rev-vdW-DF2": 1.46, "r²SCAN+rVV10 with spin–orbit coupling": 2.05, "G₀W₀ from r²SCAN, on HSE06's structure": 3.02}, "valence_band_from_the_vacuum_eV": {"HSE06": -6.43, "screened hybrid": -6.95, "r²SCAN+rVV10": -6.27, "rev-vdW-DF2": -6.16, "r²SCAN+rVV10 with spin–orbit coupling": -6.24}, "static_screening_length_in_r²SCAN+rVV10_Å": 40.1, "carriers_trapped_by_the_perfect_sheet": {"about": "In the same cells and methods, the sheet with no defect was searched for a pair of holes or of electrons that traps itself, from joined atoms and broken bonds, and in HSE06 for a single carrier, from a few distortions. A positive depth means that they are lower trapped than in the band, and a negative one that the state is metastable. No barrier to trapping was calculated, and none of this was checked against a measurement.", "states": [{"carriers": "a hole", "structure_in_HSE06": "No bond is made or broken. The largest moment is 0.09 μB, on Se.", "transition": "(+1/0)", "above_the_valence_band_eV": {"HSE06": -0.24, "screened hybrid": 0.2}}, {"carriers": "two holes", "structure_in_HSE06": "One In lies 1.09 Å outwards from a site of In, with 3 Se at 2.52 Å. One In lies 1.09 Å outwards from a site of In, with 3 Se at 2.52 Å. Those two sites are 2.80 Å apart, one above the other.", "transition": "(+2/0)", "above_the_valence_band_eV": {"HSE06": -0.41, "screened hybrid": -0.05, "r²SCAN+rVV10": -0.74}}]}, "formation_energy_eV_per_formula_unit": {"HSE06": -1.29, "r²SCAN+rVV10": -1.2, "rev-vdW-DF2": -0.89}}, "formation_energy_when_neutral_eV": {"from hcp Cd, O₂ gas, solid In (I4/mmm) and solid Se (P3_121)": {"HSE06": 0.34, "r²SCAN+rVV10": 0.03, "rev-vdW-DF2": -0.23}, "on the two limits": "They are lower bounds, since a guest's own compounds with the host's elements may form first, which can raise them by several eV.", "In-rich, with Cd from hcp Cd and O from O₂ gas": {"HSE06": -0.95, "r²SCAN+rVV10": -1.17, "rev-vdW-DF2": -1.12}, "Se-rich, with Cd from hcp Cd and O from O₂ gas": {"HSE06": -0.95, "r²SCAN+rVV10": -1.17, "rev-vdW-DF2": -1.12}}, "energy_to_part_it_into_its_two_neutral_defects_eV": {"HSE06": 0.0, "r²SCAN+rVV10": -0.02, "rev-vdW-DF2": -0.03}, "charge_with_the_Fermi_level_at_mid_gap": {"HSE06": "0 or -1", "screened hybrid": "0 or -1", "r²SCAN+rVV10": "-1", "rev-vdW-DF2": "0 or -1"}, "charges_stable_within_the_gap": {"HSE06": [1, 0, -1], "screened hybrid": [1, 0, -1]}, "charge_transition_levels": [{"transition": "(+1/0)", "from_the_vacuum_eV": {"HSE06": -5.7, "screened hybrid": -5.92, "r²SCAN+rVV10": -6.0, "rev-vdW-DF2": -5.96, "r²SCAN+rVV10 with spin–orbit coupling": -6.0}, "above_the_valence_band_eV": {"HSE06": 0.74, "screened hybrid": 1.03, "r²SCAN+rVV10": 0.27, "rev-vdW-DF2": 0.2, "r²SCAN+rVV10 with spin–orbit coupling": 0.24}, "below_the_conduction_band_eV": {"HSE06": 1.53, "screened hybrid": 2.15, "r²SCAN+rVV10": 1.8, "rev-vdW-DF2": 1.26, "r²SCAN+rVV10 with spin–orbit coupling": 1.81}}, {"transition": "(0/-1)", "from_the_vacuum_eV": {"HSE06": -5.38, "screened hybrid": -5.44, "r²SCAN+rVV10": -5.41, "rev-vdW-DF2": -5.43, "r²SCAN+rVV10 with spin–orbit coupling": -5.4}, "above_the_valence_band_eV": {"HSE06": 1.05, "screened hybrid": 1.5, "r²SCAN+rVV10": 0.86, "rev-vdW-DF2": 0.73, "r²SCAN+rVV10 with spin–orbit coupling": 0.84}, "below_the_conduction_band_eV": {"HSE06": 1.21, "screened hybrid": 1.68, "r²SCAN+rVV10": 1.21, "rev-vdW-DF2": 0.73, "r²SCAN+rVV10 with spin–orbit coupling": 1.21}}], "agreement_of_the_methods": "HSE06, r²SCAN+rVV10 and rev-vdW-DF2 disagree on the sign of the formation energy from the elements, and span 0.57 eV, or 168% of the largest. HSE06, screened hybrid, r²SCAN+rVV10 and rev-vdW-DF2 agree on its charge at mid-gap, though a level lies close to there. From the vacuum, the 4 functionals' (+1/0) levels span 0.30 eV, or 13% of HSE06's gap. From the vacuum, the 4 functionals' (0/-1) levels span 0.06 eV, or 3% of HSE06's gap.", "states": [{"charge": 1, "method": "HSE06", "net_spin_μB": 0, "structure": "One Cd lies 0.98 Å outwards and 0.36 Å sideways from a site of In, with 1 O at 2.13 Å and 2 Se at 2.59 Å. From it, that site's other neighbours are 1 In at 4.81 Å. One O lies 0.71 Å inwards and 0.11 Å sideways from a site of Se, with 2 In at 2.12 Å and 1 Cd at 2.13 Å. The two sites are 2.64 Å apart. The sheet bends by 0.1 Å across the cell. The Cd and the O are 2.13 Å apart.", "Bader_charges_e": ["Cd +0.94", "O -1.26"], "one_electron_levels_in_the_gap_eV": {"HSE06": ["2.26: empty, 45% on Se, 43% on In, 8% on Cd"], "r²SCAN+rVV10 with spin–orbit coupling": ["1.69 (×2): empty", "1.85 (×2): empty"]}, "charge_correction_eV": 0.71, "nearest_atoms": ["Cd 0.00 -1.04 2.24", "O 0.00 1.04 1.80", "In -1.82 2.02 1.29", "In 1.81 2.02 1.29", "Se 2.08 -2.53 2.67", "Se -2.08 -2.53 2.67", "Se 3.88 0.95 2.59", "Se -3.89 0.95 2.58", "Se -1.96 4.34 2.57", "Se 1.95 4.34 2.57", "In 0.00 -1.39 -2.57", "In 1.99 -4.87 1.44", "In -1.99 -4.87 1.44", "In 2.06 2.12 -1.50", "In -2.06 2.12 -1.50", "In 4.06 -1.38 1.39", "In -4.06 -1.38 1.39"]}, {"charge": 0, "method": "HSE06", "net_spin_μB": 1, "structure": "One Cd lies 0.26 Å outwards and 0.29 Å sideways from a site of In, with 1 O at 2.18 Å, 2 Se at 2.64 Å and 1 In at 3.16 Å. One O lies 0.82 Å inwards and 0.14 Å sideways from a site of Se, with 2 In at 2.11 Å and 1 Cd at 2.18 Å. The two sites are 2.64 Å apart. The Cd and the O are 2.19 Å apart.", "largest_moments_μB": ["In 0.32", "Cd 0.14", "Se 0.11", "Se 0.11", "Se 0.10", "Se 0.06", "Se 0.06"], "Bader_charges_e": ["Cd +0.79", "O -1.26"], "one_electron_levels_in_the_gap_eV": {"HSE06": ["0.18: up, filled, 57% on Se, 31% on In, 9% on Cd", "0.01: down, filled, 66% on Se, 34% on In", "1.25: down, empty, 45% on Se, 36% on In, 15% on Cd"], "r²SCAN+rVV10 with spin–orbit coupling": ["0.01 (×2): filled", "0.15: filled", "0.70: empty"]}, "nearest_atoms": ["Cd 0.00 -1.09 1.61", "O 0.00 1.09 1.76", "In -1.82 2.05 1.28", "In 1.82 2.05 1.28", "Se 2.02 -2.48 2.57", "Se -2.02 -2.48 2.57", "In 0.00 -1.33 -1.55", "Se 3.89 0.97 2.59", "Se -3.89 0.97 2.59", "Se -1.95 4.37 2.59", "Se 1.96 4.37 2.59", "In -2.02 2.13 -1.51", "In 2.02 2.13 -1.51", "In 2.00 -4.84 1.41", "In -2.00 -4.84 1.41", "In 4.06 -1.37 1.37", "In -4.06 -1.37 1.37"], "next_states_found": [{"higher_by_eV": {"HSE06": 0.65}, "net_spin_μB": 1, "structure": "One In lies 2.01 Å outwards from a site of In, with 3 Se at 2.66 Å. One Cd lies 0.85 Å outwards and 0.35 Å sideways from a site of In, with 1 O at 2.13 Å and 2 Se at 2.60 Å. One O lies 0.75 Å inwards and 0.11 Å sideways from a site of Se, with 2 In at 2.12 Å and 1 Cd at 2.13 Å. The sheet bends by 0.1 Å across the cell. The Cd and the O are 2.12 Å apart."}]}, {"charge": -1, "method": "HSE06", "net_spin_μB": 0, "structure": "One Cd lies 0.06 Å outwards and 0.24 Å sideways from a site of In, with 1 O at 2.28 Å, 2 Se at 2.72 Å and 1 In at 2.78 Å. One O lies 0.71 Å inwards and 0.14 Å sideways from a site of Se, with 2 In at 2.08 Å and 1 Cd at 2.28 Å. Around a taken site of Se, In–In has closed from 4.04 to 3.55 Å. The two sites are 2.64 Å apart. The Cd and the O are 2.29 Å apart.", "Bader_charges_e": ["Cd +0.67", "O -1.26"], "one_electron_levels_in_the_gap_eV": {"HSE06": ["0.00: filled, 63% on Se, 35% on In", "0.10 (×2): filled, 64% on Se, 34% on In", "0.40: filled, 54% on Se, 29% on In, 13% on Cd"], "r²SCAN+rVV10 with spin–orbit coupling": ["0.02 (×2): filled", "0.11 (×4): filled", "0.42 (×2): filled"]}, "charge_correction_eV": 0.68, "nearest_atoms": ["Cd 0.00 -1.12 1.41", "O 0.00 1.12 1.87", "In -1.78 2.03 1.28", "In 1.78 2.03 1.28", "Se 2.00 -2.46 2.68", "Se -2.00 -2.46 2.68", "In 0.00 -1.29 -1.36", "Se -1.96 4.38 2.58", "Se 1.96 4.38 2.58", "Se 3.88 0.98 2.57", "Se -3.88 0.98 2.57", "In 1.99 -4.74 1.41", "In -1.99 -4.74 1.41", "In 3.97 -1.38 1.37", "In -3.97 -1.38 1.37", "In -1.95 2.10 -1.53", "In 1.95 2.10 -1.53"]}], "lowest_neutral_shapes_of_the_search": [{"method": "r²SCAN+rVV10, roughly, in the small cell", "above_the_lowest_eV": 0.0, "net_spin_μB": 1, "structure": "One Cd lies 0.19 Å outwards and 0.30 Å sideways from a site of In, with 1 O at 2.19 Å, 2 Se at 2.65 Å and 1 In at 2.98 Å. One O lies 0.77 Å inwards and 0.15 Å sideways from a site of Se, with 2 In at 2.12 Å and 1 Cd at 2.19 Å. The two sites are 2.64 Å apart. The Cd and the O are 2.18 Å apart."}, {"method": "r²SCAN+rVV10, roughly, in the small cell", "above_the_lowest_eV": 1.06, "net_spin_μB": 1, "structure": "One In lies 2.11 Å outwards from a site of In, with 3 Se at 2.64 Å. One Cd lies 0.83 Å outwards and 0.32 Å sideways from a site of In, with 1 O at 2.13 Å and 2 Se at 2.59 Å. One O lies 0.68 Å inwards and 0.12 Å sideways from a site of Se, with 1 Cd at 2.13 Å and 2 In at 2.13 Å. The Cd and the O are 2.13 Å apart."}], "run_times": ["r²SCAN+rVV10 single point in our DFT code (36 atoms): 12 s on 4 vCPUs (AMD EPYC).", "r²SCAN+rVV10 rough relaxations of the search, up to eight in turn, in our DFT code, 16 runs (36 atoms): 57 to 1,417 s each on 4 vCPUs (AMD EPYC 9755).", "relaxations with a learned potential, and not DFT (36 atoms): 5 s on one shared H100.", "r²SCAN+rVV10 single point in our DFT code, 4 runs (144 atoms): 93 to 235 s each on 16 vCPUs (AMD EPYC, AMD EPYC 9755).", "r²SCAN+rVV10 relaxation in our DFT code, in which at least one calculation stopped for want of memory, 4 runs (144 atoms): 173 to 240 s each on 16 vCPUs (AMD EPYC 9755, Intel Xeon 6975P-C).", "r²SCAN+rVV10 relaxation in our DFT code, 4 runs (144 atoms): 20 to 35 s each on one H100.", "r²SCAN+rVV10 relaxation in our DFT code, 2 runs (144 atoms): 386 to 577 s each on 16 vCPUs (AMD EPYC 9755).", "HSE06 single point in our DFT code (144 atoms): 19 s on one H100.", "HSE06 relaxation in our DFT code, 8 runs (144 atoms): 21 to 46 s each on one H100.", "HSE06 search for a lower electronic state in our DFT code, 3 runs (144 atoms): 69 to 85 s each on one H100.", "r²SCAN+rVV10 search for a lower electronic state in our DFT code, in which at least one calculation stopped for want of memory, 3 runs (144 atoms): 267 to 426 s each on 16 vCPUs (AMD EPYC 9755).", "r²SCAN+rVV10 search for a lower electronic state in our DFT code, 3 runs (144 atoms): 18 to 26 s each on one H100.", "screened hybrid single point in our DFT code (144 atoms): 60 s on one H200.", "screened hybrid single point with a search for a lower electronic state in our DFT code, 3 runs (144 atoms): 100 to 205 s each on one H100.", "rev-vdW-DF2 single point in our DFT code (144 atoms): 96 s on 16 vCPUs (AMD EPYC).", "rev-vdW-DF2 relaxation with a search for a lower electronic state in our DFT code, 3 runs (144 atoms): 299 to 1,008 s each on 16 vCPUs (AMD EPYC 9755).", "r²SCAN+rVV10 spin–orbit single point in our DFT code (144 atoms): 19 s on one H200.", "r²SCAN+rVV10 spin–orbit single point with a search for a lower electronic state in our DFT code, 3 runs (144 atoms): 24 to 65 s each on one H100.", "r²SCAN+rVV10 single point in our DFT code, in which at least one calculation stopped for want of memory (144 atoms): 253 s on 16 vCPUs (AMD EPYC 9755).", "r²SCAN+rVV10 single point in our DFT code (144 atoms): 14 s on one H100."]}